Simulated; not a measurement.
{"film": "amorphous In–Ga–Zn oxide (In:Ga:Zn = 5:1:6)", "defect": "one N in place of an O", "series": "N atoms in place of O in amorphous In–Ga–Zn oxide (In:Ga:Zn = 5:1:6), from site to site", "method": "Plane-wave PAW DFT in our DFT code, at the one k-point (¼, ¼, ¼) and at the film's own fixed lattice. r²SCAN found the structures, with the middle of a smooth cutoff at 330 eV in the searches and then at 540 eV. HSE06, DD-PBE0 and HISS are single points at those structures, at 510 eV. DD-PBE0 has 1/ε∞ = 0.256 of exact exchange, by the film's calculated ε∞, and HISS is a double range-separated hybrid. An even number of electrons was relaxed without spin, and then tested for a lower magnetic state in r²SCAN, but not in the hybrids. \"HSE06, relaxed\" is no single point, but has each structure converged again in HSE06. At each charge DFT relaxed starting structures about the site. Where a first round of those gave a form of the wanted sort, with an even number of electrons, a learned potential proposed more. The lowest form of that sort was taken, which needn't be the lowest in the cell. Where hops were searched, it then settled, step by step, into any lower minimum that it reaches with its charge kept, either over less than 0.2 eV or, if that minimum is no hop away, by a way no higher than its lowest hop. The film wasn't annealed about it. At −1 it's the ion N³⁻ at the chosen O's site, or within 2.5 Å of it. At 0 that N has one hole, and at +1 it's bonded to a neighbouring O, wherever the two then lie. A lone N with two holes, or one that is bonded to several O, wasn't searched. A single hole counts as trapped if two atoms have at least 0.45 of its spin in r²SCAN, by Hirshfeld's moments. r²SCAN tends to spread a hole, and to distort the film too little about it. It may find none where a hybrid would, and the hybrids' single points may bind one too weakly. That, or a missed form, would make the correlation energy U too low. A formation energy has the Fermi level at the same method's conduction edge, counts N from ½N₂ and O from ½O₂ at rest, and has Kumagai and Oba's correction for a charge's images. A level (q/q′) is the Fermi level at which those charges' lowest forms tie. Unless they say otherwise, levels are counted from the same method's conduction edge in the perfect cell, with its atoms at rest, so a positive one is in the band. The valence edge is that cell's highest filled level, and a level under it means that the holes would rather be in the band. Two charges' forms may lie at different places, and what is calculated from both then includes the energy of that move. The edges are from a 2×2×2 mesh through Γ. Electrons that spread over more than a quarter of the atoms are the band's, and give no value. Atoms' charges and spins, lengths and harmonic wavenumbers are r²SCAN's, the last with all but the defect's own atoms held. A free energy adds the ideal gases, those atoms' modes and an O₂'s spin states, less the chosen O's three modes for each O of the film that those atoms include or replace, and no other change in the film's vibrations or edges. To see whether the glass itself had relaxed, each of r²SCAN's forms was undone and relaxed, which can miss a gain. A form one hop away wasn't, and may include one. It's the end of a hop that was recorded, and others may end lower. In, Ga and Zn count as bonded to O, F or N within 2.65, 2.35 and 2.5 Å, and to Cl within 0.35 more. Two anions are bonded within 2.1 Å, or 2.3 with Cl. A metal's count of O leaves out an added O₂. Its bond to O is broken or made if it passes that length by 0.15 Å on both sides. Coordinates are in Å from the middle of the defect's anions, or from the O that has most of a lone hole, as are a form's distances to the chosen site and to other forms. The film's change leaves out any atom that is added or taken out, with its bonds.", "film's_making": "The film is modelled by 7 cubic, periodic and stoichiometric cells of 162 atoms, with no surface and no hydrogen of their own. A learned potential cooled each from a melt, at 10 K/ps from 1,900 to 700 K, at no pressure. 1 more of this film's cells was dropped for beginning to crystallise. r²SCAN relaxed the cells to zero pressure, though a cube keeps a shear stress of about 1 GPa, and aged them: it put a vacancy (neutral, and +2) or a proton at each O, or a hydride beside each metal atom, relaxed, undid that and relaxed again, and kept any form that was over 0.04 eV lower with no O–O or metal–metal bond. A wider search can still find lower ones. A sputtered or ALD film isn't made so, and its structure may differ.", "known_errors": "At 30 sites of ten such defects in three compositions, r²SCAN's search was repeated with up to twice the starts and other random shakes. Of their 55 forms, 51 kept their energy within 0.05 eV. The other four differed by 0.3 to 0.5 eV (20 to 35% of r²SCAN's mean gap), two each way, so a search can miss a lower form. In cells four times as large, relaxed again in r²SCAN at the lower cutoff and with no new search, 55 formation energies moved by 0.13 eV, and 39 levels by 0.12 (root mean squares; both about 9% of that gap). Those of charged added O, of two holes and of two trapped electrons moved by up to 0.5. At the same structures, 16 r²SCAN levels differed in VASP by 0.04 eV, and 47 formation energies by 0.08 (root mean squares; 3 and 6% of that gap). From each method's conduction edge, 27 two-electron levels of added O, and of N, F or Cl in an O's place, lay on average 0.60 eV higher in r²SCAN than in the RPA with G₀W₀'s edge, and 0.42 higher in HSE06 (20 and 14% of G₀W₀'s gap). DD-PBE0's and HISS's differed from the RPA's by 2 and 4% of it (root mean squares).", "lab_check": "No energy or level of this defect in an amorphous film was compared with a measurement, so those and their trends with composition are unchecked. In crystals, the enthalpies of making Zn₃N₂, GaN and InN from their metals' oxides and N₂, with O₂ given off, were compared with measured ones, at 298 K and with r²SCAN's harmonic modes. HSE06's were 8% too low (0.39 eV for each N; a root mean square), which misses our bar of 0.2 eV, DD-PBE0's 8%, r²SCAN's 6% and HISS's 3%. HSE06's changes between metals were off by 22% of the measured changes, within our bar of 50%. In crystalline ZnO, the (0/−1) level's depth under the conduction edge was compared with a measured optical threshold. HSE06's was 45% too shallow (0.95 eV), which misses our bar of 0.3 eV, r²SCAN's 72%, DD-PBE0's 30% and HISS's 27%, though a threshold can overstate a level's depth. There HSE06 puts most of the neutral form's hole on N, as is observed. The level's change between oxides is unchecked. HSE06's gap of amorphous InGaZnO₄ is 21% under measured ones, and DD-PBE0's and HISS's are 8 to 9% over.", "cell": {"atoms": "In30 Ga6 Zn36 O90", "side_Å": 12.75, "film's_density_g/cm³": 6.14}, "site": "cell 6, site 130 (InZn2), an O that was chosen at random, apart from its cell's others", "that_O_in_the_perfect_film": {"its_metals_(and_how_many_O_each_has)": "Zn at 1.90 Å (4 O), Zn at 1.93 Å (4 O), In at 2.09 Å (5 O)", "Bader_charge_e": -1.28, "electron's_potential_energy_over_the_mean_at_O_eV": 0.24, "atoms_within_3.5_Å_of_it_xyz": "O 0.00 0.00 0.00; Zn 0.08 1.88 0.27; Zn -1.73 -0.62 -0.58; In 1.47 -1.06 -1.03; Zn 0.47 -1.85 1.87; O -1.67 -2.16 0.87; O -1.19 -1.87 -1.92; O 1.15 -2.75 0.21; Zn -2.04 -0.71 2.17; O 1.00 2.12 2.02; O 1.53 2.61 -0.86; O -2.23 1.27 2.11; O -0.43 -0.68 3.23; O 1.68 -0.15 -2.90; O -1.40 3.10 -0.25; O 3.37 -0.69 -0.18; O -3.44 0.17 -0.29"}, "cell's_gap_eV": {"r²SCAN": 1.11, "HSE06": 2.22, "DD-PBE0": 2.97, "HISS": 3.1, "HSE06, relaxed": 2.29}, "calculated_static_permittivity_in_the_correction": 13.6, "charges": [{"charge": "+1", "starting_structures": "33, of which 2 shared their charge with a band, or had no bond to hold it", "it_is": "N bonded to an O", "bonds": ["O–N at 1.530 Å"], "its_anions": [{"atom": "O", "its_metals_(and_how_many_O_each_has)": "Zn at 1.98 Å (5 O), Zn at 2.03 Å (4 O), In at 2.47 Å (6 O)", "Bader_charge_e": -0.87}, {"atom": "N", "its_metals_(and_how_many_O_each_has)": "Zn at 1.92 Å (3 O), Zn at 1.98 Å (3 O), In at 2.22 Å (4 O)", "Bader_charge_e": -0.86}], "from_the_chosen_site_Å": 1.06, "film's_change": {"furthest_move": "O by 1.56 Å", "move_over_0.5_Å": "1 O and 1 Zn", "bonds_broken": "1 Zn–O", "bonds_made": "1 Zn–O"}, "atoms_within_3.5_Å_xyz": "O 0.01 -0.17 0.75; N -0.01 0.17 -0.75; Zn 0.15 2.09 -0.80; Zn -1.96 -0.59 1.00; Zn 0.54 -2.07 0.88; Zn -1.66 -0.52 -1.60; In 1.52 -0.90 -1.94; O -1.61 -2.17 -0.14; O -2.19 1.40 1.07; O 1.11 2.44 0.96; In -0.47 1.69 2.29; O 1.23 -2.73 -0.84; O 2.16 -1.57 2.06", "its_own_atoms'_wavenumbers_cm⁻¹": [735, 636, 526, 465, 386, 279], "highest_filled_Kohn–Sham_level,_where_it's_over_the_valence_edge_and_lies_at_the_defect,_from_the_conduction_edge_eV": {"r²SCAN": -0.92, "HSE06": -1.95, "DD-PBE0": -2.7, "HISS": -2.84, "HSE06, relaxed": -1.87}, "formation_energy_eV": {"r²SCAN": 5.21, "HSE06": 5.35, "DD-PBE0": 5.7, "HISS": 6.04, "HSE06, relaxed": 5.39}, "of_which_the_images'_correction_in_r²SCAN_eV": 0.11, "to_add_for_a_free_energy_eV": {"against": "1 bar of N₂ and 0.2 bar of O₂", "100 °C": -0.04}}, {"charge": "0", "starting_structures": "8, of which 1 shared their charge with a band, or had no bond to hold it", "its_anions": [{"atom": "N", "its_metals_(and_how_many_O_each_has)": "Zn at 1.89 Å (3 O), Zn at 1.92 Å (3 O), In at 2.12 Å (4 O)", "Bader_charge_e": -1.12, "spin": 0.78}], "atoms_with_at_least_0.1_of_the_hole's_spin": [{"atom": "N", "its_metals_(and_how_many_O_each_has)": "Zn at 1.89 Å (3 O), Zn at 1.92 Å (3 O), In at 2.12 Å (4 O)", "Bader_charge_e": -1.12, "spin": 0.78, "is_the_defect's_own_atom": true}], "from_the_chosen_site_Å": 0.31, "film's_change": {"furthest_move": "Zn by 0.13 Å"}, "atoms_within_3.5_Å_xyz": "N 0.00 0.00 0.00; Zn 0.15 1.80 0.54; Zn -1.72 -0.77 -0.36; In 1.58 -1.19 -0.76; O -1.25 -2.07 -1.69; O -1.61 -2.29 1.13; O 1.62 2.53 -0.59; Zn 0.52 -2.12 2.18; O 1.19 -2.89 0.49; O 1.78 -0.28 -2.65; O 1.03 1.99 2.29; Zn -1.99 -0.84 2.41; O -1.36 3.00 0.02; O -3.42 0.01 -0.02; O -2.19 1.13 2.37; Zn -2.83 1.80 0.68; Zn 2.44 1.40 -1.97", "formation_energy_eV": {"r²SCAN": 4.5, "HSE06": 4.58, "DD-PBE0": 4.58, "HISS": 4.62, "HSE06, relaxed": 4.57}}, {"charge": "−1", "starting_structures": "23", "it_is": "a nitride ion", "its_anions": [{"atom": "N", "its_metals_(and_how_many_O_each_has)": "Zn at 1.90 Å (3 O), Zn at 1.94 Å (3 O), Zn at 1.97 Å (3 O), In at 2.10 Å (4 O)", "Bader_charge_e": -1.5}], "from_the_chosen_site_Å": 0.26, "film's_change": {"furthest_move": "Zn by 0.64 Å", "move_over_0.5_Å": "1 Zn", "bonds_broken": "1 Zn–O"}, "atoms_within_3.5_Å_xyz": "N 0.00 0.00 0.00; Zn -0.01 1.90 0.08; Zn -1.75 -0.49 -0.67; Zn 0.50 -1.14 1.53; In 1.39 -0.95 -1.25; O -1.86 -2.12 0.72; O 1.14 -2.73 -0.04; Zn -2.14 -0.69 2.03; O -1.37 -1.76 -2.09; O 0.86 2.31 1.86; O 1.41 2.73 -1.05; O -0.56 -0.55 3.15; O -2.37 1.32 1.95; O 3.37 -0.71 -0.43", "its_own_atoms'_wavenumbers_cm⁻¹": [660, 552, 494], "highest_filled_Kohn–Sham_level,_where_it's_over_the_valence_edge_and_lies_at_the_defect,_from_the_conduction_edge_eV": {"r²SCAN": -0.46, "HSE06": -1.4, "DD-PBE0": -2.14, "HISS": -2.19, "HSE06, relaxed": -1.5}, "formation_energy_eV": {"r²SCAN": 4.24, "HSE06": 4.06, "DD-PBE0": 3.75, "HISS": 3.9, "HSE06, relaxed": 4.02}, "of_which_the_images'_correction_in_r²SCAN_eV": 0.11, "to_add_for_a_free_energy_eV": {"against": "1 bar of N₂ and 0.2 bar of O₂", "100 °C": -0.04}}], "between_the_charges'_forms_in_r²SCAN_Å": {"+1 and 0": 1.3, "+1 and −1": 0.9, "0 and −1": 0.5}, "levels_from_the_conduction_edge_eV": {"(+1/−1)": {"r²SCAN": -0.48, "HSE06": -0.65, "DD-PBE0": -0.98, "HISS": -1.07, "HSE06, relaxed": -0.69}, "(+1/0)": {"r²SCAN": -0.71, "HSE06": -0.78, "DD-PBE0": -1.12, "HISS": -1.43, "HSE06, relaxed": -0.82}, "(0/−1)": {"r²SCAN": -0.26, "HSE06": -0.52, "DD-PBE0": -0.83, "HISS": -0.72, "HSE06, relaxed": -0.56}}, "those_levels_over_the_valence_edge_eV": {"(+1/−1)": {"r²SCAN": 0.62, "HSE06": 1.57, "DD-PBE0": 1.99, "HISS": 2.03, "HSE06, relaxed": 1.6}, "(+1/0)": {"r²SCAN": 0.4, "HSE06": 1.44, "DD-PBE0": 1.84, "HISS": 1.68, "HSE06, relaxed": 1.47}, "(0/−1)": {"r²SCAN": 0.85, "HSE06": 1.7, "DD-PBE0": 2.13, "HISS": 2.38, "HSE06, relaxed": 1.73}}, "correlation_energy_U,_the_second_electron's_level_less_the_first's_eV": {"r²SCAN": 0.45, "HSE06": 0.26, "DD-PBE0": 0.29, "HISS": 0.71, "HSE06, relaxed": 0.26}, "stablest_of_these_charges_at_the_conduction_edge,_before_any_hop": {"r²SCAN": "−1", "HSE06": "−1", "DD-PBE0": "−1", "HISS": "−1", "HSE06, relaxed": "−1"}, "those_methods_agree_on_it": true, "formation_energy_of_this_site's_bare_vacancy,_before_any_settling_elsewhere,_by_charge_eV": {"+2": {"r²SCAN": 2.63, "HSE06": 2.79, "DD-PBE0": 3.46, "HISS": 3.8, "HSE06, relaxed": 2.9}, "0": {"r²SCAN": 3.31, "HSE06": 3.12, "DD-PBE0": 3.14, "HISS": 3.52, "HSE06, relaxed": 3.13}}, "energy_of_filling_it_from_½N₂,_with_electrons_at_the_conduction_edge_eV": {"from charge 0 to −1": {"r²SCAN": 0.93, "HSE06": 0.94, "DD-PBE0": 0.61, "HISS": 0.38, "HSE06, relaxed": 0.89}, "from charge +2 to −1": {"r²SCAN": 1.61, "HSE06": 1.26, "DD-PBE0": 0.28, "HISS": 0.1, "HSE06, relaxed": 1.11}}, "note_on_the_runs": "A run of rough relaxations has up to four, with the time of all and the steps of the longest.", "run_times": ["rough r²SCAN relaxations of a search, in our DFT code, 27 runs (162 atoms): 99 to 1,109 s each on 4 vCPUs (AMD EPYC, Intel Xeon).", "relaxations with a learned potential, and not DFT, 2 runs (162 atoms): 6 s each on one shared H100.", "r²SCAN relaxation and single point, in our DFT code, 4 runs (162 atoms): 148 to 780 s each on 8 vCPUs (AMD EPYC, Intel Xeon).", "single points in HSE06, DD-PBE0, HISS, with the search for lower states, in our DFT code, 3 runs (162 atoms): 38 to 92 s each on one H100.", "HSE06 relaxation and single point, in our DFT code, 3 runs (162 atoms): 23 to 43 s each on one H100.", "r²SCAN force constants by finite differences, in our DFT code, 3 runs (162 atoms): 189 to 680 s each on 8 vCPUs (AMD EPYC, Intel Xeon).", "the molecule N₂ in each method, with its modes, in our DFT code (2 atoms): 102 s on 8 vCPUs (AMD EPYC).", "the molecule O₂ in each method, in our DFT code (2 atoms): 66 s on one H200.", "rough r²SCAN relaxations of a search, in our DFT code (162 atoms): 48 s on 8 vCPUs (AMD EPYC).", "single points in HSE06, DD-PBE0, HISS, with the search for lower states, in our DFT code (162 atoms): 60 s on one H200.", "HSE06 relaxation and single point, in our DFT code (162 atoms): 27 s on one H200.", "single points in r²SCAN, HSE06, DD-PBE0, HISS, with the search for lower states, in our DFT code (162 atoms): 116 s on one H200.", "single points in HSE06, with the search for lower states, in our DFT code (162 atoms): 39 s on one H200."]}